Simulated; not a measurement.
{"formula": "CaMn2F6", "space_group": "P4_2/mnm", "property": "magnetic ground state among collinear orders", "method": {"name": "r²SCAN+U (U = 1.7 eV on Mn)", "program": "dft", "known_error": "On oxides and halides with a U in our tests, it told rightly whether a magnet has a net moment or is an antiferromagnet in 158 of 184, missed measured ordered moments by 0.3 μB on average, and gave an order to 10 of 11 that really have none. Its competing phases and elements may have used one too. Put on one zero, their energies agreed within 0.13 meV per atom in nine of ten, but about one magnetic run in fifty ended in another state."}, "notes": ["The moments are spins alone, and a site's is that within a sphere whose radius is about 0.4 of its atom's shortest bond.", "In our tests on five chlorides and bromides, the gap in r²SCAN with a U was up to 1.5 eV too narrow. We have tested no fluoride, whose gap may be several eV too narrow."], "caution": "Some of these results are doubtful; see the notes after them.", "structure": {"cell": {"a": 4.986, "c": 10.163}, "sites": [["Ca", "2a", 0, 0, 0], ["Mn", "4e", 0, 0, 0.3328], ["F", "4f", 0.3154, 0.3154, 0], ["F", "8j", 0.3001, 0.3001, 0.3259]], "relaxed_in": "r²SCAN+U (U = 1.7 eV on Mn)", "starting_structure": "a calculated one from the Alexandria database"}, "values": {"magnetic_order": "antiferromagnetic", "kind_of_order_is_decided_in_this_method": true, "net_moment_μB_per_formula_unit": 0.0, "site_moments_μB": {"Mn": [4.27, -4.27]}, "list_of_orders": [{"order": "the ground state's order (spins opposed in all of the Mn–Mn pairs at 3.40 Å, all at 3.91 Å and all at 6.76 Å)", "energy_meV_per_magnetic_atom": -10.9}, {"order": "spins opposed in none of the Mn–Mn pairs at 3.40 Å, all at 3.91 Å and none at 6.76 Å", "energy_meV_per_magnetic_atom": -10.9}, {"order": "spins opposed in none of the Mn–Mn pairs at 3.40 Å, half at 3.91 Å and all at 6.76 Å", "energy_meV_per_magnetic_atom": -5.6}, {"order": "spins opposed in none of the Mn–Mn pairs at 3.40 Å, half at 3.91 Å and none at 6.76 Å", "energy_meV_per_magnetic_atom": -5.6}, {"order": "parallel spins", "energy_meV_per_magnetic_atom": 0}]}, "ground_state": {"method": "r²SCAN+U", "program": "dft", "energy_above_hull_meV_per_atom": 32}, "notes_on_the_results": {"notes": ["By their coarse meshes of k-points, the list's energies can be several meV off.", "Spins are opposed in all of the Mn–Mn pairs at 3.40 Å and in all at 3.91 Å. The spins form alternating (001) layers, 1.7 to 3.4 Å apart.", "This is the lowest state found from 14 collinear starts. The list's distances and energies, per Mn, are from rougher runs with fewer k-points, on the structure relaxed from parallel spins. With the full k-points, and relaxed only where that promised a gain, this state lies 10.9 meV per Mn below parallel spins. Relaxing this order promised next to no gain, so its structure is the one to which the parallel start relaxed. The list leaves out further states, from −5.4 up."]}}